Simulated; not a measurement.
{"formula": "Rb3MoF7", "space_group": "Cm", "property": "Bader charges", "method": {"name": "r²SCAN+U (U = 2.7 eV on Mo), with Bader's analysis of the density", "program": "our DFT code", "known_error": "In our tests on over 100 crystals, our DFT code's and VASP's mean charges of an element differed by 0.01 e in the median, and by about 0.3 e at most, in perchlorates, where our DFT code's match a calculation with all the electrons."}, "notes": ["A Bader charge is not an oxidation state: in a salt it's usually smaller, and in an alloy it also counts how the atoms share the space.", "Our own script averages the atoms' charges, and gives any maximum of the density on a bond between two like atoms of a non-metal or metalloid to those atoms.", "The remaining notes are on the crystal's structure and ground state.", "The gap in r²SCAN+U may be too narrow, but a U on Mo or W can also open a gap in a crystal that is really a metal.", "r²SCAN+U can choose the wrong magnetic order, or give one to a crystal that really has none."], "caution": "The crystal's structure or ground state is in some doubt; see the notes after the results.", "structure": {"cell": {"a": 9.345, "b": 9.463, "c": 6.321, "beta": 134.06}, "sites": [["Rb", "2a", 0, 0, 0], ["Rb", "4b", 0.0379, 0.2588, 0.5596], ["Mo", "2a", 0.5183, 0, 1.0517], ["F", "2a", 0.2533, 0, 0.6224], ["F", "2a", 0.3569, 0, 0.1589], ["F", "2a", 0.6821, 0, 0.9479], ["F", "4b", 0.2233, 0.3766, 0.405], ["F", "4b", 0.447, 0.2044, 0.9232]], "relaxed_in": "r²SCAN+U (U = 2.7 eV on Mo)", "starting_structure": "a calculated one from the Alexandria database"}, "values": {"mean_charges_e": {"Rb": 0.92, "Mo": 2.6, "F": -0.76}, "mean_basin_volumes_Å3": {"Rb": 26.6, "Mo": 10.1, "F": 15.7}}, "ground_state": {"method": "r²SCAN+U", "program": "our DFT code", "energy_above_hull_meV_per_atom": 0, "magnetic_order": "ferromagnetic", "kind_of_order_is_decided_in_this_method": false}, "notes_on_the_results": {"notes": ["The remaining notes are on the crystal's structure and ground state.", "The crystal's relaxation moved far from the starting structure.", "The magnetic order is undecided, since the lowest states are too close to rank with confidence.", "The gap depends on the order: in r²SCAN+U and on the same k-points, another state, with opposed spins and no net moment, has a gap that is 0.07 eV wider."]}, "run_times": {"this_property": ["Our DFT code, r²SCAN+U single point with Bader charges (11 atoms, 192 k-points, spin-polarised): 29 s on 16 vCPUs (Intel Xeon)."]}}